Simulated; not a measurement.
{"series": "Exchange of hydroxide, oxide or water for H₄SiO₄, to give M(IV) with 1 × silicate, at a net charge of −1", "what_changes": "the element M", "about": "These values are gathered from the members' own records, and the series may have further members that aren't given here. A pair of members is compared in the methods that have both. The methods disagree on it if two put it in opposite orders, each by more than any stated margin, and it's otherwise too close to tell if one is within that margin. Signs are counted likewise. A percentage is null where the mean size is within the margin. Agreement between methods doesn't show that they're right.", "quantities": [{"quantity": "log₁₀ K of exchange, with 12 outer waters", "methods_and_checks": ["Single points in def2-TZVPD and SMD water, with any CCSD(T) in a local approximation (DLPNO) and near its basis limit, on B3LYP-D4's structures and vibrations of the lowest forms that a learned potential proposed, at 25 °C. Any CCSD(T) has ωB97M-V's outer waters. All methods share their arrangements, which scatter by about 6 kJ/mol a solute, so small differences between members may be chance. We found too few measured constants of this sort to check it. As a rough guide, this is the check of our binding constants. Against 553 binding constants that were measured, or follow from measured constants, ωB97M-V's values with 12 outer waters were 2.5 powers of ten off on average (50% of their mean size), with a mean error of +1.8."], "members": [{"member": "Si", "note": "[SiO(OH)₃]⁻ + H₄SiO₄ ⇌ [Si(H₂SiO₄)(OH)₃]⁻ + H₂O.", "ωB97M-V": 2.1, "PBE0-D3(BJ)": 2.4, "r²SCAN-D4": 1.8, "CCSD(T)": 2.3}, {"member": "Ge", "note": "[Ge(OH)₅]⁻ + H₄SiO₄ ⇌ [Ge(H₃SiO₄)(OH)₄]⁻ + H₂O.", "ωB97M-V": 1.6, "PBE0-D3(BJ)": 1.1, "r²SCAN-D4": 0.1, "CCSD(T)": 1.5}], "agreement": {"margin": 0.5, "all methods": {"on_each_member's_sign": {"agree": 1, "disagree": 0, "too_close_to_tell": 1}, "on_each_pair's_order": {"agree": 0, "disagree": 0, "too_close_to_tell": 1}}, "PBE0-D3(BJ) against ωB97M-V": {"on_each_member's_sign": {"agree": 2, "disagree": 0}, "on_each_pair's_order": {"agree": 0, "disagree": 0, "too_close_to_tell": 1}, "mean_difference": -0.1, "mean_absolute_difference_as_percent_of_the_mean_size": 21.6, "mean_absolute_difference_in_changes_between_members_as_percent_of_their_mean_size": null}, "r²SCAN-D4 against ωB97M-V": {"on_each_member's_sign": {"agree": 1, "disagree": 0, "too_close_to_tell": 1}, "on_each_pair's_order": {"agree": 0, "disagree": 0, "too_close_to_tell": 1}, "mean_difference": -0.9, "mean_absolute_difference_as_percent_of_the_mean_size": 48.6, "mean_absolute_difference_in_changes_between_members_as_percent_of_their_mean_size": null}, "CCSD(T) against ωB97M-V": {"on_each_member's_sign": {"agree": 2, "disagree": 0}, "on_each_pair's_order": {"agree": 0, "disagree": 0, "too_close_to_tell": 1}, "mean_difference": 0.05, "mean_absolute_difference_as_percent_of_the_mean_size": 8.1, "mean_absolute_difference_in_changes_between_members_as_percent_of_their_mean_size": null}}}, {"quantity": "log₁₀ K of exchange, with no outer waters", "methods_and_checks": ["Single points in def2-TZVPD and SMD water, with any CCSD(T) in a local approximation (DLPNO) and near its basis limit, on B3LYP-D4's structures and vibrations of the lowest forms that a learned potential proposed, at 25 °C. Each species' form was chosen by ωB97M-V, allowing for outer waters, and so needn't be its lowest without them, or in another method. We found too few measured constants of this sort to check it. As a rough guide, this is the check of our binding constants. Against 553 binding constants that were measured, or follow from measured constants, ωB97M-V's values with no outer waters were 9.3 powers of ten off on average (185% of their mean size), with a mean error of +9.3."], "members": [{"member": "Si", "note": "[SiO(OH)₃]⁻ + H₄SiO₄ ⇌ [Si(H₂SiO₄)(OH)₃]⁻ + H₂O.", "ωB97M-V": 3.0, "PBE0-D3(BJ)": 3.5, "r²SCAN-D4": 3.6, "LC-ωPBE-D3(BJ)": 3.4, "CCSD(T)": 3.2}, {"member": "Ge", "note": "[Ge(OH)₅]⁻ + H₄SiO₄ ⇌ [Ge(H₃SiO₄)(OH)₄]⁻ + H₂O.", "ωB97M-V": 3.0, "PBE0-D3(BJ)": 2.9, "r²SCAN-D4": 3.0, "LC-ωPBE-D3(BJ)": 2.9, "CCSD(T)": 2.8}], "agreement": {"margin": 0.5, "all methods": {"on_each_member's_sign": {"agree": 2, "disagree": 0}, "on_each_pair's_order": {"agree": 0, "disagree": 0, "too_close_to_tell": 1}}, "PBE0-D3(BJ) against ωB97M-V": {"on_each_member's_sign": {"agree": 2, "disagree": 0}, "on_each_pair's_order": {"agree": 0, "disagree": 0, "too_close_to_tell": 1}, "mean_difference": 0.2, "mean_absolute_difference_as_percent_of_the_mean_size": 10.0, "mean_absolute_difference_in_changes_between_members_as_percent_of_their_mean_size": null}, "r²SCAN-D4 against ωB97M-V": {"on_each_member's_sign": {"agree": 2, "disagree": 0}, "on_each_pair's_order": {"agree": 0, "disagree": 0, "too_close_to_tell": 1}, "mean_difference": 0.3, "mean_absolute_difference_as_percent_of_the_mean_size": 10.0, "mean_absolute_difference_in_changes_between_members_as_percent_of_their_mean_size": null}, "LC-ωPBE-D3(BJ) against ωB97M-V": {"on_each_member's_sign": {"agree": 2, "disagree": 0}, "on_each_pair's_order": {"agree": 0, "disagree": 0, "too_close_to_tell": 1}, "mean_difference": 0.15, "mean_absolute_difference_as_percent_of_the_mean_size": 8.3, "mean_absolute_difference_in_changes_between_members_as_percent_of_their_mean_size": null}, "CCSD(T) against ωB97M-V": {"on_each_member's_sign": {"agree": 2, "disagree": 0}, "on_each_pair's_order": {"agree": 0, "disagree": 0, "too_close_to_tell": 1}, "mean_difference": 0.0, "mean_absolute_difference_as_percent_of_the_mean_size": 6.7, "mean_absolute_difference_in_changes_between_members_as_percent_of_their_mean_size": null}}}, {"quantity": "the product's shortest bond from the centre to that ligand, in Å", "methods_and_checks": ["B3LYP-D4 in C-PCM water, with no outer waters. Each species' form was chosen by ωB97M-V, allowing for outer waters, and so needn't be its lowest without them, or in another method."], "members": [{"member": "Si", "note": "In [Si(H₂SiO₄)(OH)₃]⁻.", "B3LYP-D4": 1.632}, {"member": "Ge", "note": "In [Ge(H₃SiO₄)(OH)₄]⁻.", "B3LYP-D4": 1.898}]}]}